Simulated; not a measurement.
{"formula": "CaIrSn", "space_group": "P4/nmm", "property": "Mössbauer parameters", "of": {"nucleus": "119Sn"}, "method": {"name": "r²SCAN+rVV10", "program": "dft", "known_error": "In our tests its isomer shifts missed 27 measured ones by 0.12 mm/s on average, and its splittings were typically a quarter off, and too large for tin(II)."}, "notes": ["The parameters are for atoms at rest. Velocities are for the γ ray of 23.87 keV. The splitting has the sign of eQVzz, for the excited level's tabulated quadrupole moment Q of −132 mb (Stone, IAEA, INDC(NDS)-0833, 2021).", "The isomer shift is against CaSnO₃ or SnO₂, from the density at the nucleus by a straight line that is fitted to the measured shifts of 27 sites. How well it ranks similar crystals hasn't been tested.", "Spin–orbit coupling is left out, which can move the gradients at and beside Ir and Sn. In our tests it moved some heavy elements' by next to nothing, and Bi's in Bi₂Se₃ by over half."], "caution": "The crystal's structure or ground state is in some doubt; see the notes after the results.", "values": {"sites": {"Sn": {"isomer_shift_mm_per_s": 1.67, "quadrupole_splitting_mm_per_s": 0.31, "Vzz_1e21_V_per_m2": -3.73, "asymmetry": 0, "Vzz_axis": "along c"}}}, "structure": {"origin_choice": 2, "cell": {"a": 4.4, "c": 7.059}, "sites": [["Ca", "2c", 0.25, 0.25, 0.3074], ["Ir", "2a", 0.75, 0.25, 0], ["Sn", "2c", 0.25, 0.25, 0.7835]], "relaxed_in": "r²SCAN+rVV10", "starting_structure": "a guess, made by putting other elements into a known structure and scaling its cell"}, "ground_state": {"method": "r²SCAN+rVV10", "program": "dft", "energy_above_hull_meV_per_atom": 28, "magnetic_order": "none"}, "notes_on_the_results": {"notes": ["By Löwdin's projections, Sn's valence shell holds 1.40 s and 3.07 p electrons, of which the p orbital along the axis of Vzz holds 1.08 electrons, and the two across it 0.99 each on average. These counts move charge from anions to cations, so they compare only between sites with like neighbours, and to about 0.03 electron. In our tests an imbalance of under 0.2 electron followed the gradient poorly. In a few test crystals an s electron was worth about +3.6 mm/s of shift, and a p electron −0.4.", "The remaining notes are on the crystal's structure and ground state.", "The crystal's relaxation moved far from the starting structure.", "The crystal's strongest bonds, judged by their lengths, formed layers before its relaxation, and now form a three-dimensional network.", "The crystal lies 28 meV per atom above another structure of this formula, one from OQMD in space group Pnma."]}, "run_times": {"this_property": ["r²SCAN+rVV10 single point with electric field gradients (6 atoms, 2,704 k-points): 14 s on 16 vCPUs (Intel Xeon).", "r²SCAN+rVV10 single point with electric field gradients (6 atoms, 1,400 k-points): 23 s on 4 vCPUs (Intel Xeon).", "r²SCAN+rVV10 single point (6 atoms, 640 k-points): 11 s on 4 vCPUs (AMD EPYC).", "Together these used 6.0 vCPU-minutes."]}}